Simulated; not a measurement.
{"material": "amorphous Sn₅₂Zn₂₈Ge₂₀ oxide", "nominal_atomic_percent": {"Ge": 7.35, "O": 63.24, "Sn": 19.12, "Zn": 10.29}, "how_its_cells_were_made": "The learned potential PET-MAD-S 1.6 cooled 6 melts of about 99 atoms (starting temperature 3300 to 3700 K) at 72 to 81 K/ps, with its pressure corrected to DFT's, to 45% of their starting temperature, and then to 300 K in a few ps. VASP, in r²SCAN+rVV10 without spin, then relaxed each glass's atoms and volume at 0 K. Springs kept the hot anions from pairing. So fast a quench leaves more disorder than a real glass has, and the composition may really crystallise or unmix.", "cell": "Number 3 of 6. One cell's values scatter about the glass's.", "atoms_in_the_cell": {"Ge": 7, "O": 63, "Sn": 19, "Zn": 11}, "structure": {"method": "A learned potential's quench, last relaxed in r²SCAN+rVV10 by our DFT code.", "cubic_cell_side_angstrom": 10.79, "positions_angstrom": {"Ge": [[2.09, 9.15, 3.59], [0.11, 0.59, 7.98], [5.78, 3.87, 4.53], [3.36, 4.06, 2.28], [1.76, 1.08, 2.97], [9.27, 7.64, 7.14], [7.99, 10.47, 6.95]], "O": [[1.96, 0.34, 8.38], [4.76, 8.91, 9.28], [7.05, 10.74, 9.92], [1.83, 8.34, 0.23], [0.44, 10.63, 6.37], [1.88, 2.59, 10.13], [6.03, 1.41, 1.57], [7.83, 7.9, 2.18], [4.48, 3.81, 0.73], [0.09, 3.56, 1.59], [7.77, 6.72, 7.41], [7.21, 4.87, 4.69], [8.4, 3.66, 6.74], [10.49, 0.47, 9.75], [2.43, 5.46, 6.34], [9.04, 0.99, 7.74], [8.91, 1.55, 0.8], [5.67, 9.17, 1.42], [6.56, 1.02, 7.13], [5.68, 10.03, 4.26], [10.66, 6.9, 6.31], [8.32, 10.46, 5.23], [0.87, 7.73, 3.37], [2.97, 2.31, 2.21], [8.0, 10.47, 2.52], [3.79, 3.94, 8.68], [7.96, 3.68, 2.56], [5.12, 7.13, 6.67], [6.6, 9.36, 7.43], [3.05, 6.42, 8.89], [5.33, 4.06, 6.28], [3.0, 2.56, 6.31], [3.11, 10.75, 3.43], [9.21, 9.32, 7.62], [2.2, 4.65, 3.53], [6.82, 2.77, 9.36], [0.71, 10.33, 3.54], [9.08, 1.93, 4.11], [1.06, 2.03, 4.26], [3.15, 8.18, 2.46], [9.54, 9.05, 0.34], [8.27, 5.51, 0.23], [4.18, 10.58, 6.77], [1.03, 0.76, 1.31], [4.79, 4.56, 3.29], [9.61, 3.08, 9.57], [10.71, 4.09, 5.76], [2.74, 8.72, 5.2], [9.75, 5.35, 3.58], [1.66, 8.47, 7.95], [5.58, 5.72, 8.91], [10.11, 7.1, 8.73], [10.62, 6.38, 1.0], [0.59, 2.27, 7.62], [3.66, 10.61, 0.75], [4.72, 6.86, 0.59], [0.74, 4.83, 8.57], [2.59, 5.3, 1.09], [6.17, 2.18, 4.33], [8.57, 7.8, 5.16], [6.01, 7.46, 4.07], [7.4, 7.97, 10.05], [4.33, 1.41, 9.29]], "Sn": [[0.09, 2.22, 0.2], [9.24, 7.16, 10.49], [7.47, 9.03, 3.91], [4.02, 5.3, 10.28], [8.97, 3.84, 4.67], [6.21, 7.58, 8.48], [4.18, 5.42, 7.32], [2.67, 2.32, 8.27], [1.27, 6.57, 7.83], [1.61, 6.92, 1.7], [3.9, 8.72, 0.38], [5.36, 10.7, 8.48], [8.31, 1.51, 9.66], [9.38, 4.81, 1.68], [10.11, 3.81, 7.75], [2.32, 9.86, 6.82], [7.74, 1.7, 2.55], [7.56, 9.45, 0.75], [1.8, 3.71, 5.21]], "Zn": [[5.57, 2.39, 10.76], [0.52, 9.85, 0.26], [10.25, 0.51, 4.77], [4.88, 0.01, 2.4], [4.68, 8.44, 5.1], [6.93, 6.56, 5.58], [3.02, 1.46, 0.33], [5.43, 0.74, 5.45], [5.94, 7.17, 2.12], [10.23, 7.01, 4.39], [6.65, 3.12, 7.48]]}}, "density": {"method": "The volume that VASP's r²SCAN+rVV10 gave after the learned potential's quench.", "known_error": "It was 4% from the measured density (root mean square) in 45 oxide glasses and dense films.", "g_per_cm3": 5.94}, "thermal_conductivity": {"method": "Calculated by the harmonic theory of Allen and Feldman, in r²SCAN+rVV10 without spin, by our plane-wave PAW DFT code. That relaxed the cell's atoms again at its volume, to 0.003 eV/Å, and found its force constants by perturbation theory, at 500 eV and Γ. They were interpolated to 4×4×4 wavevectors, with the long-ranged forces of the Born charges. A mode's diffusivity sums its couplings to the others by the heat flux, and we gave that sum's delta function a Gaussian's standard deviation of 1.1 meV, which is four spacings of the lower half of the modes. The modes have Bose–Einstein statistics, and the structure is frozen at every temperature. Anharmonicity, the long free paths of sound waves, any electrons' heat and a film's interfaces are left out.", "known_error": "It usually reads low, and it failed its check on films. For about 55 bulk oxide glasses at room temperature, it gave a median 0.8 of the measured value, and 0.65 to 1.1 for eight in ten. About a quarter of those were measured as diffusivities, which we multiplied by our own heat capacities. For 19 oxide and nitride films the median was 0.8 too, but that range was 0.5 to 1.6, and it predicted the changes between one laboratory's films no better than assuming none. In–Zn and In–Ga–Zn oxides read 0.45 to 0.75, and no oxide of Hf or Zr could be checked. Other temperatures are nearly unchecked, and the cold values can be much lower still, as Si₃N₄'s was at 100 K.", "at_300_k_w_per_m_k": 0.745, "along_x_y_and_z_at_300_k_w_per_m_k": [0.75, 0.702, 0.784], "by_temperature_w_per_m_k": {"100 K": 0.412, "150 K": 0.545, "200 K": 0.637, "250 K": 0.7, "300 K": 0.745, "400 K": 0.801, "500 K": 0.831, "600 K": 0.849}}, "dielectric_response": {"method": "Perturbation theory in r²SCAN+rVV10 by our DFT code, on a shifted 2×2×2 mesh, with the ions' part from the harmonic modes at Γ. One soft mode can dominate that part in a cell.", "known_error": "These weren't themselves checked against measurements. In 356 oxide cells both constants were a median 2% above those of a method in VASP, whose static constant erred by about 25% against measured oxides. That one was 1.6 to 1.8 times too high for five of nine films with much La or Zr, and only 0.4 to 0.6 of the four highest measured constants, those of Nb₂O₅, SrTa₂O₆, LaLuO₃ and a bismuth borate.", "electronic_dielectric_constant": 3.97, "static_dielectric_constant": 12.2, "mean_born_charges_e": {"Ge": 3.63, "O": -1.99, "Sn": 3.98, "Zn": 2.23}}, "run_times": ["r²SCAN+rVV10 relaxation, perturbation theory with a field and Allen–Feldman sums in our DFT code (100 atoms): 1,171 s on 16 vCPUs (Intel Xeon)."]}